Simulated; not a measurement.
{"formula": "YGaBr", "space_group": "P-3m1", "property": "relaxed structure and formation energy", "method": {"name": "r²SCAN+rVV10", "program": "dft", "known_error": "On layered crystals in our tests, it missed measured formation enthalpies by 0.08 eV per atom and volumes by 1.9% on average. Its competing phases and elements may have used any of our builds. Put on one zero, their energies agreed within 0.13 meV per atom in nine of ten, but about one magnetic run in fifty ended in another state."}, "notes": ["The hull is built from a list of measured and predicted phases of these elements, in the same method. Most of those were relaxed by a learned potential and then loosely by DFT, which in a few left the potential's cell as it was.", "In our tests the cohesive energies of 22 transition metals missed by 0.4 eV per atom on average, and a compound carries its elements' errors in proportion.", "The states at the Fermi level are averaged over about 0.1 eV.", "Our list of phases has no other structure of this formula, so none was compared."], "structure": {"cell": {"a": 4.083, "c": 10.683}, "sites": [["Y", "2c", 0, 0, 0.1913], ["Ga", "2d", "1/3", "2/3", 0.0315], ["Br", "2d", "1/3", "2/3", 0.644]], "relaxed_in": "r²SCAN+rVV10", "before_relaxation": {"source": "a calculated one, made by putting other elements into a structure from the Materials Project or the Crystallography Open Database and relaxing it with the learned potential PET-OMat", "space_group": "P-3m1", "cell": {"a": 4.129, "c": 11.599}, "sites": [["Y", "2c", 0, 0, 0.1772], ["Ga", "2d", "1/3", "2/3", 0.0306], ["Br", "2d", "1/3", "2/3", 0.6703]]}}, "values": {"formation_energy_eV_per_atom": -1.428, "energy_above_hull_meV_per_atom": 0, "cohesive_energy_eV_per_atom": 4.38, "band_gap_eV": 0.0, "states_at_fermi_level_per_eV_per_atom": 0.18, "unenhanced_sommerfeld_coefficient_mJ_per_K2_per_mol_of_atoms": 0.43, "density_g_per_cm3": 5.14, "volume_Å3_per_atom": 25.71, "magnetic_order": "none", "dimensions_of_bonding": 2, "is_polar": false, "nearest_neighbours_Å": {"Ga–Ga": 2.45, "Y–Ga": 2.91, "Y–Br": 2.94}, "neighbours": {"Y": "3 Ga at 2.91 Å and 3 Br at 2.94 Å", "Ga": "3 Ga at 2.45 Å and 3 Y at 2.91 Å", "Br": "3 Y at 2.94 Å [BrY₃ trigonal pyramid]"}, "lowest_mixture_of_other_formulas": [{"formula": "Y4Ga5Br2", "space_group": "Cmmm", "share_of_atoms": 0.733, "formation_energy_eV_per_atom": -1.112, "structure_is_by_analogy": true}, {"formula": "YBr3", "space_group": "C2/m", "share_of_atoms": 0.267, "formation_energy_eV_per_atom": -2.13, "structure_is_from": "the Materials Project"}], "energy_above_that_mixture_meV_per_atom": -45}, "notes_on_the_results": {"notes": ["DFT reaches this structure both by itself and after a learned potential has taken the relaxation's first steps. No distortion of lower symmetry was looked for, except any that an order of spins or orbitals brings, so the crystal may be unstable against one.", "Through its 3 Br, Y shares corners with 6 Y (Y–Br–Y 88°). That count leaves out Ga.", "The strongest bonds, judged by their lengths, form layers, and the shortest contact between those is Br–Br at 3.88 Å.", "The formation energy is relative to hcp Y (ferromagnetic in r²SCAN+rVV10, unlike the real metal; the moments lower that metal by about 40 meV per Y atom), α-Ga and solid Br₂.", "No lower state came from starting with parallel spins.", "It has no gap, as the valence and conduction bands overlap, by at least 0.27 eV."]}, "run_times": {"relaxation_and_ground_state": ["r²SCAN+rVV10 single point, 5 runs (6 atoms): from 8 s (72 k-points, spin-polarised) to 30 s (243 k-points, spin-polarised, light settings) on 4 vCPUs, summing to 88 s.", "r²SCAN+rVV10 relaxation, 4 runs (6 atoms): from 9 s (144 k-points, 3 steps) to 26 s (144 k-points, 8 steps) on 4 vCPUs, summing to 61 s.", "r²SCAN+rVV10 single point with band energies, 3 runs (6 atoms, 400 k-points): from 8 s (bands at 172 k-points) to 31 s (bands at 625 k-points) on 4 vCPUs, summing to 51 s.", "Together these used 13 vCPU-minutes."]}}